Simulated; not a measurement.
{"formula": "C6H4N3Cl", "space_group": "P-1", "property": "effective masses", "method": {"name": "r²SCAN+rVV10 without spin–orbit coupling or phonons, as the bare bands' conductivity masses, averaged over each edge's carriers at 300 K", "program": "The DFT code and BoltzTraP2 26.3.1"}, "notes": ["A carrier's mass is the harmonic mean over directions.", "The distance to the next band is the least at one k-point, among the states within 0.1 eV of the edge.", "Coordinates of k are in the reciprocal axes of the conventional cell.", "The remaining notes are on the crystal's structure and ground state.", "In a crystal of molecules, the gap in r²SCAN+rVV10 was typically 35 to 45% narrower than by G₀W₀ in our tests."], "structure": {"cell": {"a": 6.315, "b": 6.939, "c": 7.907, "alpha": 63.94, "beta": 71.03, "gamma": 70.49}, "sites": [["C", "2i", 0.0924, 0.2063, 0.2582], ["C", "2i", 0.0934, 0.7073, 0.2718], ["C", "2i", 0.1149, 0.2597, 0.7712], ["C", "2i", 0.1718, 0.7249, 0.9813], ["C", "2i", 0.2012, 0.2138, 0.0763], ["C", "2i", 0.2666, 0.7285, 0.7934], ["H", "2i", 0.1218, 0.6943, 0.4046], ["H", "2i", 0.1933, 0.1754, 0.3589], ["H", "2i", 0.3842, 0.2001, 0.0176], ["H", "2i", 0.452, 0.6976, 0.745], ["N", "2i", 0.0663, 0.2471, 0.9569], ["N", "2i", 0.1396, 0.7638, 0.6754], ["N", "2i", 0.2686, 0.6981, 0.119], ["Cl", "2i", 0.3881, 0.2349, 0.6408]], "relaxed_in": "r²SCAN+rVV10", "starting_structure": "a measured one from the Crystallography Open Database"}, "values": {"electron_mass_mₑ": 6.3, "electron_masses_by_direction_mₑ": {"at 9° from [1−11]": 3.8, "at 6° from [11−1]": 6.9, "at 6° from [1−1−1]": 16}, "electron_density_of_states_mass_mₑ": 7.3, "effective_density_of_conduction_states_at_300_K_per_cm3": 4.9e+20, "conduction_bottom_at": "near k = (0.55, 0.43, 0.29)", "distance_to_the_next_conduction_band_eV": 0.16, "hole_mass_mₑ": 4.5, "hole_masses_by_direction_mₑ": {"at 17° from [11−1]": 2.7, "at 18° from b": 4.2, "at 11° from [1−11]": 21}, "hole_density_of_states_mass_mₑ": 6.8, "effective_density_of_valence_states_at_300_K_per_cm3": 4.4e+20, "valence_top_at": "zone-boundary point k = (0.5, 0.5, 0.5)", "distance_to_the_next_valence_band_eV": 0.14}, "ground_state": {"method": "r²SCAN+rVV10", "program": "dft", "energy_above_hull_meV_per_atom": 349, "magnetic_order": "none"}, "notes_on_the_results": {"notes": ["The remaining notes are on the crystal's structure and ground state.", "Another structure of this formula, in space group P2_1/c, made of separate C₆H₄N₃Cl molecules whose atoms are bonded differently, lies 42 meV per atom below the crystal."], "on_the_method": {"known_error": "We have no test on crystals of molecules or on bands as narrow as its electrons' and holes', whose masses depend strongly on the functional, and whose real carriers often hop as small polarons."}}, "run_times": {"this_property": ["r²SCAN+rVV10 single point with band energies, 6 runs (28 atoms, 36 k-points): from 6 s (bands at 2 k-points) to 19 s (bands at 301 k-points) on 16 vCPUs (AMD EPYC), summing to 74 s.", "BoltzTraP2, band interpolation and Boltzmann transport (28 atoms, 4 bands, 385 irreducible k-points): 6 s on 4 vCPUs (AMD EPYC).", "Together these used 20 vCPU-minutes."]}}